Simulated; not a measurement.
{"material": "amorphous Y₀.₆B₀.₄O₁.₅ on Si", "family": "amorphous insulators on silicon, germanium and other cubic channels", "design": {"channel": "Si", "host": "Y", "guest": "B", "share": 0.4, "nitrogen": 0}, "what": "one periodic stack of amorphous Y₀.₆B₀.₄O₁.₅ and Si(001), with two interfaces", "formula": "Y29B19O88Si88", "method": "A stack is periodic, with two abrupt interfaces on Si(001), and has no native oxide, interlayer, hydrogen or fixed charge. The insulator has just enough extra anions to take the electrons of the faces' cut bonds. The insulator was melted and quenched between the faces by the learned potential PET-MAD, with every mass set to 25 u, under restraints that keep the channel whole, its back bonds free of anions, the anions apart and the film unpolarised. Then r²SCAN relaxed it for up to about eight steps at one k-point, with the channel's inner planes held, and lined up the two sides by the potentials at their atoms. The insulator's edges are medians over 6 cells of the glass alone, which PET-MAD quenched and r²SCAN relaxed. They are from PBE0 with 1/ε∞ of exact exchange, in one snapshot of PET-MAD's zero-point and 300 K vibrations. The channel's edges are HSE06's at r²SCAN's lattice, with the valence edge raised as spin–orbit coupling raises r²SCAN's. The code is our DFT code, but for the channel's lattice and spin–orbit shift and the glass's ε∞, which are VASP's.", "check_against_measurements": {"summary": "This method failed its check, against internal photoemission from one group on 12 channels and photoemission from seven groups on silicon. Between channels, a change in the insulator's conduction edge over the channel's valence edge was 0.68 eV off (root mean square), where 0.5 was allowed and predicting no change gives 0.70. A change of insulator was 0.69 eV off for electrons, against 0.64, and 0.87 for holes, against 0.92. Without silica, both were about twice as far off as predicting no change. Against internal photoemission, the conduction edges of insulators other than silica lay 0.5 eV too low on silicon, on average, and 0.5 eV too high on germanium. Barriers for holes were 0.7 eV too high on average, and Al₂O₃'s and HfO₂'s on silicon 0.9 to 2.3 eV too high. Nine of the alloy channels weren't compared, SiGe among them. The channel's gap, which the barrier for electrons subtracts, is unchecked, as are the density, the permittivity and the bonds.", "properties": {}}, "caveats": ["The potential feels no long-range field, and it sets where the ions near the interface end up, and so the interface's dipole. Melting eight pairs again in r²SCAN moved their mean barriers by up to 0.7 eV, and the standard errors leave that out.", "A stack has a gap if r²SCAN gives it over 0.3 eV at its one k-point. The others are averaged in, and the mean is unsound if they are the majority.", "By our own rule, a cell is partly crystallised if its cations' strongest Bragg peak is over half a perfect crystal's. Glassy ones have 0.15 to 0.4 of it, and some lie between.", "The hybrid's gaps of these glasses can miss those of real films by about 2 eV either way. Silica's is 9.9 eV against a measured 8.9 (Afanas'ev and Stesmans, 2000)."], "against_photoemission": "This very pair wasn't compared. In the check's Y₂O₃ on Si, the insulator's conduction edge over the channel's valence edge is 0.13 eV below the median of 2 series of measurements (whose values span 0.4 eV), and the barrier for holes is 0.14 eV below the median of 2 series of measurements (whose values span 0.8 eV). This design may miss by another amount.", "this_stack": {"electron_barrier_ev": 2.042, "hole_barrier_ev": 3.66, "r2scan_gap_at_one_k_point_ev": 1.262}, "mean_of_all_stacks": {"electron_barrier_ev": 2.144, "hole_barrier_ev": 3.558, "percent_with_a_gap": 100.0}, "partly_crystallised": false, "strongest_bragg_peak_of_the_cations": 0.3, "mean_atom_of_the_channel_faces": {"bonds_to_insulator_anions": 2.0, "bonds_to_insulator_cations": 0.0, "bonds_along_the_face": 0.0, "share_with_under_four_bonds": 0.0}, "largest_force_left_ev_angstrom": 0.07, "quench_ps": 14.1, "structure_from_learned_potential": {"lattice_angstrom": [[10.88, 0.0, 0.0], [0.0, 10.88, 0.0], [0.0, 0.0, 31.163]], "sites_fractional": [["Si", 0.9644, 0.9788, 0.439], ["Si", 0.2673, 0.2639, 0.4343], ["Si", 0.9729, 0.4788, 0.4341], ["Si", 0.2562, 0.7766, 0.4461], ["Si", 0.4747, 0.9751, 0.4364], ["Si", 0.7596, 0.2785, 0.4332], ["Si", 0.4678, 0.4697, 0.4299], ["Si", 0.7525, 0.7734, 0.4423], ["Si", 0.1213, 0.3726, 0.3931], ["Si", 0.3714, 0.1196, 0.3923], ["Si", 0.1187, 0.8768, 0.3974], ["Si", 0.3551, 0.6257, 0.3966], ["Si", 0.6188, 0.3755, 0.3875], ["Si", 0.8665, 0.1244, 0.3945], ["Si", 0.6191, 0.8721, 0.3933], ["Si", 0.8643, 0.6292, 0.3961], ["Si", 0.9976, 0.2446, 0.3501], ["Si", 0.2434, 0.9961, 0.35], ["Si", 0.9983, 0.7487, 0.3517], ["Si", 0.2438, 0.4996, 0.3494], ["Si", 0.4971, 0.2431, 0.3478], ["Si", 0.7452, 0.9987, 0.3498], ["Si", 0.493, 0.7431, 0.3511], ["Si", 0.7486, 0.5043, 0.3485], ["Si", 0.125, 0.125, 0.3055], ["Si", 0.375, 0.375, 0.3055], ["Si", 0.125, 0.625, 0.3055], ["Si", 0.375, 0.875, 0.3055], ["Si", 0.625, 0.125, 0.3055], ["Si", 0.875, 0.375, 0.3055], ["Si", 0.625, 0.625, 0.3055], ["Si", 0.875, 0.875, 0.3055], ["Si", 0.0, 0.0, 0.2618], ["Si", 0.25, 0.25, 0.2618], ["Si", 0.0, 0.5, 0.2618], ["Si", 0.25, 0.75, 0.2618], ["Si", 0.5, 0.0, 0.2618], ["Si", 0.75, 0.25, 0.2618], ["Si", 0.5, 0.5, 0.2618], ["Si", 0.75, 0.75, 0.2618], ["Si", 0.125, 0.375, 0.2182], ["Si", 0.375, 0.125, 0.2182], ["Si", 0.125, 0.875, 0.2182], ["Si", 0.375, 0.625, 0.2182], ["Si", 0.625, 0.375, 0.2182], ["Si", 0.875, 0.125, 0.2182], ["Si", 0.625, 0.875, 0.2182], ["Si", 0.875, 0.625, 0.2182], ["Si", 0.0, 0.25, 0.1746], ["Si", 0.25, 0.0, 0.1746], ["Si", 0.0, 0.75, 0.1746], ["Si", 0.25, 0.5, 0.1746], ["Si", 0.5, 0.25, 0.1746], ["Si", 0.75, 0.0, 0.1746], ["Si", 0.5, 0.75, 0.1746], ["Si", 0.75, 0.5, 0.1746], ["Si", 0.125, 0.125, 0.1309], ["Si", 0.375, 0.375, 0.1309], ["Si", 0.125, 0.625, 0.1309], ["Si", 0.375, 0.875, 0.1309], ["Si", 0.625, 0.125, 0.1309], ["Si", 0.875, 0.375, 0.1309], ["Si", 0.625, 0.625, 0.1309], ["Si", 0.875, 0.875, 0.1309], ["Si", 0.0048, 0.9943, 0.0877], ["Si", 0.2587, 0.246, 0.0876], ["Si", 0.0002, 0.502, 0.0857], ["Si", 0.2514, 0.7495, 0.0846], ["Si", 0.503, 0.9953, 0.0859], ["Si", 0.7521, 0.2503, 0.0877], ["Si", 0.503, 0.4997, 0.0871], ["Si", 0.7535, 0.7461, 0.0861], ["Si", 0.1397, 0.3812, 0.0462], ["Si", 0.3835, 0.1217, 0.0416], ["Si", 0.1265, 0.8743, 0.0398], ["Si", 0.3843, 0.6264, 0.0414], ["Si", 0.6343, 0.3793, 0.0436], ["Si", 0.8796, 0.1231, 0.0467], ["Si", 0.6311, 0.8724, 0.0418], ["Si", 0.8761, 0.6224, 0.0391], ["Si", 0.028, 0.2364, 0.0087], ["Si", 0.2292, 0.0278, 0.9985], ["Si", 0.9773, 0.7706, 0.9957], ["Si", 0.2895, 0.4738, 0.9995], ["Si", 0.4985, 0.2674, 0.0007], ["Si", 0.7751, 0.9846, 0.0005], ["Si", 0.5303, 0.7274, 0.9972], ["Si", 0.7358, 0.514, 0.9934], ["O", 0.8446, 0.7643, 0.6342], ["O", 0.2119, 0.1919, 0.4757], ["O", 0.5994, 0.3276, 0.7346], ["O", 0.4874, 0.7741, 0.9505], ["O", 0.1493, 0.0944, 0.5403], ["O", 0.0211, 0.536, 0.4791], ["B", 0.9501, 0.4085, 0.7799], ["O", 0.9085, 0.4793, 0.6149], ["O", 0.7396, 0.0496, 0.9567], ["O", 0.5875, 0.696, 0.7044], ["O", 0.7847, 0.7179, 0.9232], ["Y", 0.8638, 0.4653, 0.875], ["O", 0.6502, 0.147, 0.5706], ["O", 0.5659, 0.2516, 0.6488], ["O", 0.5291, 0.0207, 0.4829], ["O", 0.4871, 0.6664, 0.5546], ["O", 0.1188, 0.1867, 0.833], ["O", 0.2548, 0.8653, 0.846], ["O", 0.6889, 0.2433, 0.476], ["Y", 0.5415, 0.2061, 0.5165], ["O", 0.167, 0.4394, 0.5261], ["Y", 0.5011, 0.424, 0.6825], ["O", 0.6232, 0.6124, 0.9821], ["O", 0.2732, 0.5841, 0.8009], ["O", 0.5345, 0.5276, 0.4703], ["O", 0.8076, 0.4747, 0.5491], ["O", 0.6368, 0.0061, 0.8276], ["O", 0.3454, 0.3187, 0.7172], ["O", 0.6978, 0.5445, 0.8532], ["Y", 0.9519, 0.4209, 0.6788], ["B", 0.0863, 0.8655, 0.7719], ["O", 0.0454, 0.2617, 0.6412], ["B", 0.3249, 0.7091, 0.7234], ["O", 0.0175, 0.89, 0.7352], ["Y", 0.7861, 0.2357, 0.9421], ["B", 0.3825, 0.637, 0.7894], ["O", 0.5488, 0.0542, 0.7377], ["B", 0.0506, 0.0231, 0.5254], ["O", 0.8514, 0.3753, 0.8054], ["O", 0.1655, 0.9584, 0.784], ["Y", 0.3421, 0.4252, 0.5594], ["B", 0.9475, 0.7063, 0.6507], ["O", 0.0655, 0.7622, 0.7943], ["O", 0.4065, 0.9626, 0.5724], ["Y", 0.0256, 0.1188, 0.7625], ["O", 0.4276, 0.6973, 0.6282], ["Y", 0.1402, 0.9434, 0.6726], ["O", 0.0152, 0.038, 0.4835], ["Y", 0.749, 0.1714, 0.8181], ["O", 0.9974, 0.5258, 0.7788], ["Y", 0.6348, 0.706, 0.6374], ["O", 0.6354, 0.5075, 0.6342], ["B", 0.0702, 0.5082, 0.5183], ["O", 0.3397, 0.5848, 0.7135], ["O", 0.5682, 0.245, 0.9554], ["O", 0.3809, 0.8643, 0.4544], ["Y", 0.5362, 0.8583, 0.5287], ["O", 0.94, 0.637, 0.6879], ["O", 0.0774, 0.4646, 0.8744], ["O", 0.7364, 0.5749, 0.744], ["O", 0.9317, 0.0923, 0.8319], ["O", 0.274, 0.9742, 0.9539], ["O", 0.3165, 0.0651, 0.6331], ["B", 0.2301, 0.2513, 0.8379], ["O", 0.0609, 0.7256, 0.6317], ["B", 0.2686, 0.9424, 0.8122], ["O", 0.3787, 0.3576, 0.4507], ["Y", 0.695, 0.1551, 0.7036], ["B", 0.6738, 0.6836, 0.7354], ["O", 0.8627, 0.8735, 0.4522], ["O", 0.9951, 0.9372, 0.5513], ["O", 0.882, 0.8841, 0.9921], ["Y", 0.1325, 0.3376, 0.9196], ["Y", 0.6073, 0.6626, 0.8987], ["O", 0.9734, 0.3105, 0.9679], ["Y", 0.9081, 0.7001, 0.7546], ["O", 0.3011, 0.6663, 0.8983], ["O", 0.155, 0.1122, 0.7067], ["O", 0.9993, 0.7265, 0.946], ["O", 0.1973, 0.7568, 0.4931], ["B", 0.9071, 0.5084, 0.5732], ["O", 0.2856, 0.2627, 0.8771], ["B", 0.3992, 0.6718, 0.5871], ["Y", 0.2341, 0.6047, 0.6512], ["Y", 0.6405, 0.5559, 0.523], ["O", 0.8369, 0.2401, 0.6537], ["O", 0.4493, 0.5029, 0.9078], ["O", 0.2796, 0.6343, 0.5778], ["Y", 0.5035, 0.2677, 0.8876], ["O", 0.1408, 0.4533, 0.6859], ["O", 0.54, 0.8409, 0.8625], ["B", 0.3426, 0.5603, 0.9167], ["O", 0.2747, 0.2953, 0.8003], ["B", 0.9047, 0.7093, 0.9144], ["O", 0.3298, 0.2242, 0.5392], ["O", 0.8293, 0.1359, 0.7532], ["B", 0.9508, 0.1808, 0.6452], ["O", 0.0108, 0.3281, 0.7521], ["O", 0.2139, 0.8951, 0.6029], ["O", 0.1324, 0.1427, 0.9869], ["B", 0.2304, 0.1723, 0.5189], ["O", 0.8681, 0.3768, 0.4461], ["O", 0.7765, 0.4528, 0.9479], ["Y", 0.2097, 0.4412, 0.7535], ["O", 0.4948, 0.5965, 0.7974], ["O", 0.9459, 0.6674, 0.8754], ["O", 0.5517, 0.2777, 0.8188], ["B", 0.3087, 0.9756, 0.6005], ["B", 0.5627, 0.9686, 0.861], ["O", 0.6516, 0.8584, 0.5826], ["O", 0.3796, 0.3567, 0.99], ["O", 0.9778, 0.2251, 0.8917], ["Y", 0.5352, 0.0676, 0.6202], ["Y", 0.119, 0.7661, 0.5585], ["O", 0.3349, 0.418, 0.6285], ["Y", 0.3681, 0.8786, 0.9053], ["O", 0.0088, 0.5719, 0.5534], ["O", 0.3728, 0.7488, 0.7628], ["O", 0.2542, 0.507, 0.9485], ["Y", 0.2369, 0.2524, 0.6626], ["O", 0.2565, 0.7803, 0.6969], ["O", 0.3713, 0.0061, 0.8004], ["O", 0.7163, 0.7858, 0.758], ["O", 0.6905, 0.0026, 0.6542], ["O", 0.9643, 0.0555, 0.6426], ["Y", 0.6378, 0.4582, 0.7935], ["Y", 0.4362, 0.1995, 0.7671], ["Y", 0.5414, 0.8929, 0.7763], ["Y", 0.8215, 0.9504, 0.6047], ["O", 0.5464, 0.3893, 0.5508], ["O", 0.7212, 0.2756, 0.8804], ["Y", 0.7005, 0.3413, 0.6022], ["B", 0.0067, 0.1652, 0.8551], ["O", 0.4974, 0.0469, 0.8865], ["Y", 0.1403, 0.6553, 0.8522], ["O", 0.6832, 0.7421, 0.488]]}, "structure_after_r2scan": {"lattice_angstrom": [[10.88, 0.0, 0.0], [0.0, 10.88, 0.0], [0.0, 0.0, 31.163]], "sites_fractional": [["Si", 0.9652, 0.9798, 0.4387], ["Si", 0.2684, 0.2656, 0.4342], ["Si", 0.972, 0.4803, 0.4333], ["Si", 0.257, 0.7777, 0.4455], ["Si", 0.4744, 0.9761, 0.4358], ["Si", 0.7603, 0.2802, 0.4335], ["Si", 0.4688, 0.4709, 0.43], ["Si", 0.7537, 0.7766, 0.442], ["Si", 0.1219, 0.3744, 0.3934], ["Si", 0.3712, 0.1211, 0.3922], ["Si", 0.1192, 0.8781, 0.3974], ["Si", 0.3555, 0.6261, 0.397], ["Si", 0.6195, 0.3768, 0.388], ["Si", 0.8668, 0.1258, 0.3949], ["Si", 0.6195, 0.8738, 0.3933], ["Si", 0.8639, 0.6308, 0.396], ["Si", 0.9982, 0.2452, 0.3501], ["Si", 0.2438, 0.9965, 0.3497], ["Si", 0.9986, 0.7494, 0.3514], ["Si", 0.2448, 0.5003, 0.3493], ["Si", 0.4981, 0.2443, 0.3478], ["Si", 0.7464, 0.9997, 0.3496], ["Si", 0.4934, 0.7435, 0.3511], ["Si", 0.749, 0.5045, 0.3484], ["Si", 0.125, 0.125, 0.3055], ["Si", 0.375, 0.375, 0.3055], ["Si", 0.125, 0.625, 0.3055], ["Si", 0.375, 0.875, 0.3055], ["Si", 0.625, 0.125, 0.3055], ["Si", 0.875, 0.375, 0.3055], ["Si", 0.625, 0.625, 0.3055], ["Si", 0.875, 0.875, 0.3055], ["Si", 0.0, 0.0, 0.2618], ["Si", 0.25, 0.25, 0.2618], ["Si", 0.0, 0.5, 0.2618], ["Si", 0.25, 0.75, 0.2618], ["Si", 0.5, 0.0, 0.2618], ["Si", 0.75, 0.25, 0.2618], ["Si", 0.5, 0.5, 0.2618], ["Si", 0.75, 0.75, 0.2618], ["Si", 0.125, 0.375, 0.2182], ["Si", 0.375, 0.125, 0.2182], ["Si", 0.125, 0.875, 0.2182], ["Si", 0.375, 0.625, 0.2182], ["Si", 0.625, 0.375, 0.2182], ["Si", 0.875, 0.125, 0.2182], ["Si", 0.625, 0.875, 0.2182], ["Si", 0.875, 0.625, 0.2182], ["Si", 0.0, 0.25, 0.1746], ["Si", 0.25, 0.0, 0.1746], ["Si", 0.0, 0.75, 0.1746], ["Si", 0.25, 0.5, 0.1746], ["Si", 0.5, 0.25, 0.1746], ["Si", 0.75, 0.0, 0.1746], ["Si", 0.5, 0.75, 0.1746], ["Si", 0.75, 0.5, 0.1746], ["Si", 0.125, 0.125, 0.1309], ["Si", 0.375, 0.375, 0.1309], ["Si", 0.125, 0.625, 0.1309], ["Si", 0.375, 0.875, 0.1309], ["Si", 0.625, 0.125, 0.1309], ["Si", 0.875, 0.375, 0.1309], ["Si", 0.625, 0.625, 0.1309], ["Si", 0.875, 0.875, 0.1309], ["Si", 0.0049, 0.9941, 0.0876], ["Si", 0.2586, 0.2466, 0.0877], ["Si", 0.0004, 0.5022, 0.0859], ["Si", 0.2511, 0.7497, 0.0851], ["Si", 0.5029, 0.9958, 0.0861], ["Si", 0.7516, 0.2507, 0.0878], ["Si", 0.5033, 0.4995, 0.0873], ["Si", 0.7534, 0.7463, 0.0862], ["Si", 0.1383, 0.3813, 0.0461], ["Si", 0.3834, 0.1223, 0.0417], ["Si", 0.1281, 0.8743, 0.0396], ["Si", 0.3837, 0.6268, 0.042], ["Si", 0.6341, 0.3795, 0.0434], ["Si", 0.8794, 0.1245, 0.047], ["Si", 0.6312, 0.8736, 0.042], ["Si", 0.8769, 0.6228, 0.0391], ["Si", 0.0283, 0.2359, 0.0087], ["Si", 0.2302, 0.0286, 0.999], ["Si", 0.977, 0.7727, 0.9965], ["Si", 0.2891, 0.4739, 0.0006], ["Si", 0.4966, 0.2689, 0.0012], ["Si", 0.7759, 0.9858, 0.001], ["Si", 0.5302, 0.7277, 0.9984], ["Si", 0.7357, 0.5154, 0.994], ["O", 0.8426, 0.7666, 0.6336], ["O", 0.2136, 0.1949, 0.4762], ["O", 0.597, 0.3331, 0.7343], ["O", 0.4865, 0.7763, 0.9517], ["O", 0.1466, 0.1009, 0.5409], ["O", 0.0195, 0.5406, 0.4782], ["B", 0.9489, 0.4141, 0.7804], ["O", 0.9203, 0.4996, 0.6163], ["O", 0.7389, 0.0512, 0.9572], ["O", 0.5875, 0.6588, 0.7015], ["O", 0.7858, 0.7199, 0.9247], ["Y", 0.8669, 0.4665, 0.8764], ["O", 0.6424, 0.1507, 0.5692], ["O", 0.5623, 0.2543, 0.6486], ["O", 0.5294, 0.0224, 0.4825], ["O", 0.4934, 0.6685, 0.5563], ["O", 0.1197, 0.1973, 0.8311], ["O", 0.2563, 0.8712, 0.8454], ["O", 0.6902, 0.2469, 0.477], ["Y", 0.5362, 0.21, 0.5139], ["O", 0.1662, 0.4459, 0.5258], ["Y", 0.502, 0.4357, 0.6823], ["O", 0.6236, 0.6141, 0.9824], ["O", 0.271, 0.5913, 0.7999], ["O", 0.5318, 0.5302, 0.4713], ["O", 0.8103, 0.4773, 0.5522], ["O", 0.6414, 0.9995, 0.8281], ["O", 0.3448, 0.3259, 0.7161], ["O", 0.6974, 0.5424, 0.8551], ["Y", 0.9504, 0.4276, 0.6785], ["B", 0.0836, 0.8731, 0.772], ["O", 0.0444, 0.2682, 0.6415], ["B", 0.3249, 0.715, 0.7229], ["O", 0.0153, 0.8982, 0.7353], ["Y", 0.7845, 0.2366, 0.9434], ["B", 0.383, 0.6381, 0.7884], ["O", 0.552, 0.0581, 0.7377], ["B", 0.0503, 0.0277, 0.5251], ["O", 0.8529, 0.3771, 0.8064], ["O", 0.1654, 0.9645, 0.7836], ["Y", 0.3435, 0.4332, 0.5578], ["B", 0.9462, 0.7108, 0.6508], ["O", 0.0601, 0.7712, 0.795], ["O", 0.4048, 0.9638, 0.5718], ["Y", 0.0251, 0.1252, 0.7614], ["O", 0.4279, 0.7013, 0.6289], ["Y", 0.1398, 0.9508, 0.6717], ["O", 0.0174, 0.0407, 0.483], ["Y", 0.7487, 0.169, 0.8181], ["O", 0.9951, 0.5321, 0.7801], ["Y", 0.6356, 0.7031, 0.6349], ["O", 0.6343, 0.507, 0.631], ["B", 0.0699, 0.5147, 0.5172], ["O", 0.3348, 0.5905, 0.713], ["O", 0.566, 0.2446, 0.9556], ["O", 0.3819, 0.8652, 0.4547], ["Y", 0.5367, 0.8605, 0.5274], ["O", 0.9381, 0.6447, 0.6887], ["O", 0.0816, 0.4702, 0.8752], ["O", 0.7431, 0.5706, 0.7471], ["O", 0.9349, 0.0985, 0.8309], ["O", 0.2761, 0.9789, 0.9536], ["O", 0.316, 0.069, 0.6324], ["B", 0.2323, 0.2585, 0.8372], ["O", 0.0596, 0.7329, 0.6323], ["B", 0.2692, 0.9478, 0.8116], ["O", 0.3823, 0.3565, 0.4516], ["Y", 0.6944, 0.1621, 0.7025], ["B", 0.6713, 0.6688, 0.7335], ["O", 0.8641, 0.8751, 0.4535], ["O", 0.9944, 0.9423, 0.5514], ["O", 0.8838, 0.8872, 0.9912], ["Y", 0.1354, 0.342, 0.9206], ["Y", 0.6079, 0.6618, 0.9014], ["O", 0.9734, 0.3077, 0.9671], ["Y", 0.9041, 0.7059, 0.7551], ["O", 0.2915, 0.6737, 0.8999], ["O", 0.1554, 0.1201, 0.7058], ["O", 0.0007, 0.7276, 0.9465], ["O", 0.1982, 0.7589, 0.4929], ["B", 0.9112, 0.5178, 0.5741], ["O", 0.2863, 0.2647, 0.8768], ["B", 0.4019, 0.6765, 0.5875], ["Y", 0.2319, 0.6105, 0.6504], ["Y", 0.645, 0.5568, 0.5219], ["O", 0.8356, 0.2481, 0.6524], ["O", 0.4462, 0.5178, 0.9104], ["O", 0.2823, 0.6421, 0.5772], ["Y", 0.5056, 0.254, 0.8876], ["O", 0.1398, 0.4588, 0.6853], ["O", 0.5411, 0.8367, 0.8634], ["B", 0.3371, 0.5694, 0.9188], ["O", 0.2801, 0.3031, 0.8002], ["B", 0.9055, 0.7105, 0.9155], ["O", 0.327, 0.231, 0.5403], ["O", 0.8285, 0.1412, 0.7525], ["B", 0.9496, 0.1875, 0.6448], ["O", 0.0101, 0.3356, 0.7519], ["O", 0.2124, 0.8992, 0.6029], ["O", 0.132, 0.1418, 0.9872], ["B", 0.2288, 0.1781, 0.5195], ["O", 0.8681, 0.3792, 0.4472], ["O", 0.7761, 0.4547, 0.9481], ["Y", 0.2088, 0.4458, 0.7528], ["O", 0.4929, 0.5909, 0.796], ["O", 0.9443, 0.6689, 0.8759], ["O", 0.5548, 0.2726, 0.8182], ["B", 0.3076, 0.979, 0.5998], ["B", 0.5657, 0.9628, 0.8615], ["O", 0.6505, 0.8638, 0.5826], ["O", 0.3779, 0.3571, 0.9887], ["O", 0.9776, 0.238, 0.8893], ["Y", 0.5339, 0.0692, 0.6191], ["Y", 0.119, 0.7718, 0.5575], ["O", 0.3336, 0.4273, 0.6273], ["Y", 0.3663, 0.877, 0.9062], ["O", 0.009, 0.5808, 0.5521], ["O", 0.3783, 0.7511, 0.762], ["O", 0.2506, 0.5122, 0.95], ["Y", 0.2382, 0.261, 0.661], ["O", 0.2581, 0.7891, 0.697], ["O", 0.3721, 0.0107, 0.7993], ["O", 0.7037, 0.7814, 0.7517], ["O", 0.6916, 0.0108, 0.6534], ["O", 0.9624, 0.0621, 0.6427], ["Y", 0.639, 0.4564, 0.7957], ["Y", 0.4372, 0.2056, 0.7652], ["Y", 0.5413, 0.8974, 0.776], ["Y", 0.8211, 0.9532, 0.6043], ["O", 0.5464, 0.3917, 0.5496], ["O", 0.7183, 0.2687, 0.8807], ["Y", 0.6924, 0.3382, 0.6], ["B", 0.0078, 0.1756, 0.8535], ["O", 0.5007, 0.0433, 0.8864], ["Y", 0.1377, 0.6602, 0.8522], ["O", 0.6847, 0.744, 0.4881]]}, "definitions": "The barrier for holes is the channel's valence edge less the insulator's, and that for electrons is the insulator's conduction edge less the channel's. By our own rule, the glass's valence edge passes over one filled level for every 20 anions, which in oxides usually puts it 0.2 to 0.7 eV under the highest, and with nitrogen can put it further. Its conduction edge passes over up to as many empty levels that are spread over fewer than ten atoms.", "run_times": ["r²SCAN and HSE06 on the channel's crystal in our DFT code (8 atoms): 26 s on 16 vCPUs (Intel Xeon).", "melt, quench and vibrations of the glass with PET-MAD, 6 runs (110 atoms): 1,364 to 1,529 s each on 4 vCPUs (Intel Xeon).", "r²SCAN relaxation of the glass in our DFT code, 6 runs (110 atoms): 277 to 984 s each on 16 vCPUs (AMD EPYC, Intel Xeon).", "levels of the glass in our DFT code, once with HSE06 and twice with dielectric-dependent PBE0, 6 runs (110 atoms): 266 to 336 s each on 16 vCPUs (AMD EPYC).", "melt and quench of the insulator on the channel with PET-MAD, 10 runs (224 atoms): 528 to 1,653 s each on 16 vCPUs (AMD EPYC, Intel Xeon).", "r²SCAN relaxation of the stack in our DFT code, 10 runs (224 atoms): 111 to 186 s each on 16 vCPUs (AMD EPYC, Intel Xeon)."]}